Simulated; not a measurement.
{"formula": "Ca2AgCoF8", "space_group": "Cmmm", "property": "Bader charges", "method": {"name": "r²SCAN+U (U = 2.3 eV on Co), with Bader's analysis of the density", "program": "our DFT code", "known_error": "In our tests on over 100 crystals, our DFT code's and VASP's mean charges of an element differed by 0.01 e in the median, and by about 0.3 e at most, in perchlorates, where our DFT code's match a calculation with all the electrons."}, "notes": ["A Bader charge is not an oxidation state: in a salt it's usually smaller, and in an alloy it also counts how the atoms share the space.", "Our own script averages the atoms' charges, and gives any maximum of the density on a bond between two like atoms of a non-metal or metalloid to those atoms.", "Electrons between the atoms, as in an electride, count as an atom's unless the density has a maximum there.", "The remaining notes are on the crystal's structure and ground state.", "r²SCAN+U can choose the wrong magnetic order, or give one to a crystal that really has none."], "caution": "The crystal's structure or ground state is in some doubt; see the notes after the results.", "values": {"mean_charges_e": {"Ag": 1.05, "Ca": 1.69, "Co": 1.81, "F": -0.78}, "mean_basin_volumes_Å3": {"Ag": 18.3, "Ca": 11.9, "Co": 8.1, "F": 15.5}}, "structure": {"cell": {"a": 6.942, "b": 7.083, "c": 7.07}, "sites": [["Ag", "2a", 0, 0, 0], ["Ca", "4l", 0, 0.5, 0.2572], ["Co", "2d", 0, 0, 0.5], ["F", "4g", 0.3076, 0, 0], ["F", "4h", 0.2882, 0, 0.5], ["F", "8n", 0, 0.1851, 0.2925]], "relaxed_in": "r²SCAN+U (U = 2.3 eV on Co)", "starting_structure": "a calculated one from the Alexandria database"}, "ground_state": {"method": "r²SCAN+U", "program": "our DFT code", "energy_above_hull_meV_per_atom": 58, "magnetic_order": "ferromagnetic", "kind_of_order_is_decided_in_this_method": false}, "notes_on_the_results": {"notes": ["The remaining notes are on the crystal's structure and ground state.", "The magnetic order is undecided, since the lowest states are too close to rank with confidence.", "The crystal comes out as a metal with its U, which suits insulators: a U favours moments, and an order of charges or orbitals that would open a gap can be missed."]}, "run_times": {"this_property": ["Our DFT code, r²SCAN+U single point with Bader charges (12 atoms, 500 k-points, spin-polarised): 33 s on 16 vCPUs (AMD EPYC)."]}}